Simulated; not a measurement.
{"formula": "C16H12F3NO2", "space_group": "P-1", "property": "effective masses", "method": {"name": "r²SCAN+rVV10 without spin–orbit coupling or phonons, as the bare bands' conductivity masses, averaged over each edge's carriers at 300 K", "program": "The DFT code and BoltzTraP2 26.3.1"}, "notes": ["A carrier's mass is the harmonic mean over directions.", "The distance to the next band is the least at one k-point, among the states within 0.1 eV of the edge.", "A density-of-states mass gives the effective density of states at 300 K, and can lie under the conductivity mass where a band isn't parabolic.", "Values are capped at 50 mₑ. A heavier mass is only rough, and the interpolation's noise can make it far too light.", "Coordinates of k are in the reciprocal axes of the conventional cell."], "caution": "The crystal's structure or ground state is in some doubt; see the notes after the results.", "structure": {"cell": {"a": 8.062, "b": 9.347, "c": 10.364, "alpha": 76.48, "beta": 76.58, "gamma": 63.43}, "sites": [["C", "2i", 0.042, 0.2236, 0.4693], ["C", "2i", 0.0486, 0.159, 0.3591], ["C", "2i", 0.207, 0.31, 0.9911], ["C", "2i", 0.2078, 0.1099, 0.2614], ["C", "2i", 0.1992, 0.238, 0.4849], ["C", "2i", 0.1964, 0.3083, 0.6017], ["C", "2i", 0.2316, 0.1389, 0.0177], ["C", "2i", 0.2197, 0.8196, 0.0518], ["C", "2i", 0.2253, 0.0464, 0.1377], ["C", "2i", 0.2612, 0.875, 0.1497], ["C", "2i", 0.269, 0.6562, 0.0578], ["C", "2i", 0.3471, 0.7622, 0.2556], ["C", "2i", 0.3592, 0.5444, 0.1618], ["C", "2i", 0.3965, 0.5981, 0.2614], ["C", "2i", 0.3629, 0.1275, 0.2815], ["C", "2i", 0.3611, 0.1889, 0.3914], ["H", "2i", 0.0859, 0.7367, 0.4602], ["H", "2i", 0.1071, 0.3811, 0.9203], ["H", "2i", 0.1581, 0.3662, 0.0818], ["H", "2i", 0.1481, 0.9046, 0.9708], ["H", "2i", 0.2577, 0.0838, 0.9296], ["H", "2i", 0.2372, 0.6157, 0.9803], ["H", "2i", 0.3394, 0.3182, 0.9431], ["H", "2i", 0.3802, 0.8019, 0.3327], ["H", "2i", 0.3995, 0.4166, 0.1648], ["H", "2i", 0.4661, 0.5125, 0.3432], ["H", "2i", 0.4876, 0.0927, 0.2073], ["H", "2i", 0.4845, 0.201, 0.4026], ["O", "2i", 0.1217, 0.9237, 0.7354], ["O", "2i", 0.2687, 0.7705, 0.581], ["N", "2i", 0.1255, 0.8459, 0.6539], ["F", "2i", 0.0217, 0.3947, 0.6582], ["F", "2i", 0.2834, 0.1922, 0.6991], ["F", "2i", 0.2861, 0.4068, 0.5656]], "relaxed_in": "r²SCAN+rVV10", "starting_structure": "a measured one from the Crystallography Open Database"}, "values": {"electron_mass_mₑ": 17, "electron_masses_by_direction_mₑ": {"along a": 6.8, "at 12° from [1−1−1]": "over 50", "at 22° from [01−1]": "over 50"}, "electron_density_of_states_mass_mₑ": 9.9, "effective_density_of_conduction_states_at_300_K_per_cm3": 7.8e+20, "conduction_bottom_at": "zone-boundary point k = (0.5, 0, 0.5)", "distance_to_the_next_conduction_band_eV": 0.03, "hole_mass_mₑ": 7.1, "hole_masses_by_direction_mₑ": {"at 11° from b": 4.0, "at 23° from the normal to the bc plane": 8.5, "at 16° from [1−11]": 18}, "hole_density_of_states_mass_mₑ": 7.2, "effective_density_of_valence_states_at_300_K_per_cm3": 4.9e+20, "valence_top_at": "near k = (0.41, 0.14, 0.35)", "distance_to_the_next_valence_band_eV": 0.08}, "ground_state": {"method": "r²SCAN+rVV10", "program": "dft", "energy_above_hull_meV_per_atom": 362, "magnetic_order": "none"}, "notes_on_the_results": {"notes": ["Electrons, whose edge lies at the zone-boundary point k = (0.5, 0, 0.5): 6.85 mₑ along a, 51 at 12° from [1−1−1] and 68 at 22° from [01−1], with a harmonic mean of 16.6. Their density-of-states mass, with all bands and valleys, is 9.90 mₑ. At the edge's own wavevector, the next band lies 0.08 eV higher. Among the states within 0.1 eV of the edge, that vertical distance falls to about 0.03 eV.", "The valence band comes within 0.02 eV of its top at the zone-boundary point k = (0.5, 0, 0.5) too.", "The remaining notes are on the crystal's structure and ground state.", "Its volume ends 7% smaller than in the measured structure from which it began. The calculation leaves out thermal and zero-point expansion.", "In our tests on crystals of molecules, so narrow a gap in r²SCAN+rVV10 was typically 25 to 40% narrower than HSE06's, which may itself be too narrow."], "on_the_method": {"known_error": "We have no test on crystals of molecules or on bands as narrow as its electrons' and holes', whose masses depend strongly on the functional, and whose real carriers often hop as small polarons."}}, "run_times": {"this_property": ["r²SCAN+rVV10 single point with band energies, 6 runs (68 atoms, 18 k-points): from 16 s (bands at 1 k-point) to 99 s (bands at 320 k-points) on 16 vCPUs (Intel Xeon), summing to 5.7 min.", "BoltzTraP2, band interpolation and Boltzmann transport (68 atoms, 4 bands, 386 irreducible k-points): 3 s on 4 vCPUs (AMD EPYC).", "Together these used 91 vCPU-minutes."]}}